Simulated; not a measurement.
{"formula": "Ba2Mg5Zn3", "space_group": "Ibam", "property": "orbital make-up of the electronic states", "method": {"name": "r²SCAN, with Löwdin's projections of the states", "program": "our DFT code", "known_error": "In our tests on 61 crystals, our DFT code and VASP agreed within 0.05 eV on a centre and 1 point on a share nine times in ten, but another choice of orbitals often changes a share by 10 to 60% of itself, and typically moves a centre by 0.1 eV, or by 0.3 for an early metal's d and 0.7 for a metal's p."}, "notes": ["Our DFT code projects the states on free atoms' orbitals, made orthogonal by Löwdin's method, and our own script averages over energy, so counts and shares are approximate.", "A shell's centre is the mean energy of the middle 80% of its filled states, over all its element's atoms, and its marks are the means around their 10% and 90% points. Its count includes its share of the bonds, so a formally empty shell has one too.", "In our tests against measurement (in arXiv:1505.05245 and arXiv:2007.11150), r²SCAN put the d states of Zn and Cd 1.6 to 3.2 eV too high.", "Energies are from the Fermi level, and states are counted down to −17 eV. A shell may have gaps between its marks, so its centre is a mean and needn't be a level. Weight in a distant band can pull a mark far out, and the centre too.", "Densities of states are of both spins, and are converged to about 5%, except beside narrow peaks and in dips. Those at the Fermi level are averaged over about 0.1 eV, so beside a steep edge they take in its tail.", "The empty d shell of Ba is projected on for the shares, and not for the counts.", "The d shell of Ba is wide enough to take in part of the neighbours' states, so its weight at the Fermi level can be too high.", "These states are calculated without spin–orbit coupling, which would split Ba 5p."], "caution": "Some of these results are doubtful; see the notes after them.", "values": {"filled_shells": {"Ba 5p": {"electrons_per_atom": 6.0, "centre_eV": -13.9, "lower_mark_eV": -14.0, "upper_mark_eV": -13.8}, "Zn 3d": {"electrons_per_atom": 10.0, "centre_eV": -7.27, "lower_mark_eV": -7.4, "upper_mark_eV": -7.2}}, "states_at_the_fermi_level_per_eV_per_atom": 0.58, "mean_states_per_eV_per_atom_in_ranges_from_the_fermi_level": {"−1.5 to 0 eV": 0.51, "−0.3 to 0 eV": 0.75, "0 to 0.3 eV": 0.61, "0 to 1.5 eV": 0.49}, "shares_at_the_fermi_level_percent": {"Ba 5d": 43, "the rest": 57}, "states_at_the_fermi_level_per_eV_per_atom_of_its_element": {"Ba 5d": 1.24, "Zn 3d": 0.004}}, "structure": {"cell": {"a": 10.966, "b": 14.557, "c": 6.913}, "sites": [["Ba", "8j", 0.226, 0.3788, 0], ["Mg", "4a", 0, 0, 0.25], ["Mg", "8g", 0, 0.2154, 0.25], ["Mg", "8j", 0.1115, 0.6274, 0], ["Zn", "4b", 0.5, 0, 0.25], ["Zn", "8j", 0.1417, 0.1106, 0]], "relaxed_in": "r²SCAN", "starting_structure": "a calculated one from the Alexandria database"}, "ground_state": {"method": "r²SCAN", "program": "our DFT code", "energy_above_hull_meV_per_atom": 59, "magnetic_order": "none"}, "notes_on_the_results": {"notes": ["Within 1.5 eV of the Fermi level the density of states, per eV and atom and averaged over about 0.1 eV, is highest (0.80) at −0.20 eV. It stays above half of that from −1.18 to +0.97 eV. Within 1.5 eV of the Fermi level it is lowest (0.28) at the lower end of that range.", "The rest of the states lies in shells that aren't named, such as most elements' outer s, or in no orbital, as between the atoms. At the Fermi level it is so large that the named shells are a poor description. Most metals' empty p shells aren't projected on, so their neighbours' counts and shares take in part of that weight."]}, "run_times": {"this_property": ["Our DFT code, r²SCAN single point with density of states, 2 runs (20 atoms, 6×6×6 k-mesh, 11×11×11 k-mesh for the density of states): 3.0 to 3.4 min each on 16 vCPUs (Intel Xeon).", "Of these, the runs added for the analysis of the shells (methods run: r²SCAN) used 48 vCPU-minutes.", "Of these, the runs added for the analysis of the Fermi level (methods run: r²SCAN) used 54 vCPU-minutes.", "A calculation may also rest on runs that weren't added for it."]}}